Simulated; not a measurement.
{"formula": "RaFe2AmO5", "space_group": "P4/nmm", "property": "effective masses", "method": {"name": "r²SCAN+U without spin–orbit coupling or phonons, as the bare bands' conductivity masses, averaged over each edge's carriers at 300 K", "program": "The DFT code and BoltzTraP2 26.3.1"}, "notes": ["A carrier's mass is the harmonic mean over directions.", "The distance to the next band is the least at one k-point, among the states within 0.1 eV of the edge.", "A density-of-states mass is that of one band with both spins which would hold as many carriers.", "The moments are held in their order, which a real crystal may have lost at 300 K. Another order, even of nearly the same energy, can halve or double a heavy mass.", "These masses can depend strongly on the U, and with the same U two codes differed by a quarter in one of our tests. Real carriers in such a crystal may hop as small polarons, which are left out.", "In reality an actinide's 5f bands are much changed by spin–orbit coupling and by correlation, which are left out, so the figures for any edge that is made of them are only a rough guide.", "The remaining notes are on the crystal's structure and ground state.", "Nearly all the compounds of Am and Ra from which the hull is built are copies of like elements' compounds, so a missing competing phase is likelier than usual.", "A partly filled 5f shell has several states in r²SCAN, and a calculation can end in one that is up to 0.1 eV per atom above the lowest, with another gap and another ranking of the magnetic orders. An order of the 5f electrons can distort a crystal far more here than it really does: in our tests it strained a cubic one by 3.5%. In our tests against measurement, r²SCAN bound trivalent americium too weakly, by about 0.8 eV for each Am atom, and tetravalent by 0.4. So it can make americium divalent where it really isn't.", "The ground state's moments on americium are the spins alone, without the orbital moments that spin–orbit coupling brings. In trivalent americium, the usual kind, the orbital moment cancels the spin, so americium may really have no moment.", "r²SCAN puts the filled 5f levels of americium too high and the empty ones too low, so the real gap may be much wider than r²SCAN's, as it was by 1.5 to 2 eV in our tests of three dioxides.", "The ground state's two gaps alone don't show whether spin–orbit coupling has inverted the bands.", "With spin–orbit coupling a gap in r²SCAN+U is usually too narrow, unless the bands are inverted, so it needn't be nearer the real one than the gap without.", "r²SCAN+U can choose the wrong magnetic order, or give one to a crystal that really has none."], "caution": "Some of these results are doubtful; see the notes after them.", "values": {"electron_mass_mₑ": 0.67, "electron_masses_by_direction_mₑ": {"in the ab plane": 0.84, "along c": 0.48}, "electron_density_of_states_mass_mₑ": 0.43, "effective_density_of_conduction_states_at_300_K_per_cm3": 7e+18, "conduction_bottom_at": "Z", "distance_to_the_next_conduction_band_of_its_spin_eV": 0.41, "distance_to_the_conduction_bottom_of_the_other_spin_eV": 0.33, "hole_mass_mₑ": 22, "hole_masses_by_direction_mₑ": {"in the ab plane": 18, "along c": 41}, "hole_density_of_states_mass_mₑ": 15, "effective_density_of_valence_states_at_300_K_per_cm3": 1.4e+21, "valence_top_at": "A", "distance_to_the_next_valence_band_of_its_spin_eV": 0.0, "distance_to_the_valence_top_of_the_other_spin_eV": 0.06}, "structure": {"origin_choice": 2, "cell": {"a": 5.62, "c": 7.91}, "sites": [["Ra", "2a", 0.75, 0.25, 0], ["Fe", "2c", 0.25, 0.25, 0.2594], ["Fe", "2c", 0.25, 0.25, 0.7137], ["Am", "2b", 0.75, 0.25, 0.5], ["O", "2c", 0.25, 0.25, 0.0228], ["O", "8j", 0.0026, 0.0026, 0.3133]], "relaxed_in": "r²SCAN+U (U = 2.5 eV on Fe)", "starting_structure": "a guess, made by putting other elements into another crystal's structure, with its cell estimated from like compounds, by learned potentials and a fit to DFT's volumes"}, "ground_state": {"method": "r²SCAN+U", "program": "dft", "energy_above_hull_meV_per_atom": 12, "magnetic_order": "ferrimagnetic"}, "notes_on_the_results": {"notes": ["Spin–orbit coupling, which is left out, takes much of r²SCAN+U's gap, so the real masses may be far from these, and even several times lighter.", "Two bands of one spin meet at the valence top, to within 5 meV.", "HSE06 puts the valence top at Z, so the holes' masses may differ from these.", "The gap of these bands, 0.58 eV, is well under HSE06's, 1.44, so their edges may be other states than the real ones, or have other shapes.", "The real crystal may be a metal, without these band edges.", "The remaining notes are on the crystal's structure and ground state.", "The crystal's relaxation began in space group P4/mmm with 9 atoms in the primitive cell, and didn't keep that symmetry.", "The crystal lies 12 meV per atom above another structure of this formula, one built by analogy with a form of BaNdFe₂O₅, in space group Pmma.", "The lowest calculated mixture of competing phases rests on the fitted energy of Fe, with which that metal's compounds are usually off by 0.1 eV for each of its atoms, and seldom by over 0.3. Alloys and other metal-rich compounds of Fe are left out in r²SCAN+U, and one of them might lower the mixture.", "Against the structure on which the magnetic orders were first compared, the lowest one's relaxation strains the crystal by up to 2.9% and shifts atoms by up to 0.18 Å."], "on_the_method": {"known_error": "We have no test on magnets or on bands as narrow as its holes', whose masses depend strongly on the functional and the U, and whose real carriers often hop as small polarons."}}, "run_times": {"this_property": ["r²SCAN+U single point with band energies, 5 runs (18 atoms, 150 k-points, spin-polarised): from 76 s (bands at 32 k-points) to 4.3 min (bands at 320 k-points) on 16 vCPUs (Intel Xeon), summing to 12 min.", "BoltzTraP2, band interpolation and Boltzmann transport (18 atoms, 11 bands, 213 irreducible k-points): 8 s on 4 vCPUs (AMD EPYC).", "Together these used 3.2 vCPU-hours."]}}